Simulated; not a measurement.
{"formula": "ZnNiGaO4", "space_group": "C2/c", "property": "band gap and magnetic moments under pressure", "method": {"name": "r²SCAN+U (U = 2.4 eV on Ni), from cells of slightly less and more volume with the shape and atoms relaxed, at 0 K", "program": "dft", "known_error": "In our tests of r²SCAN on nine mostly stiff crystals without moments, the gap's dE/d ln V was on average 1.0 eV from the measured one and its dE/dP 7 meV per GPa, though a soft crystal's error per GPa can be many times that, and those tests say nothing of a magnet's slopes."}, "notes": ["The remaining notes are on the crystal's structure and ground state.", "In our tests on oxides, the gap in r²SCAN with a U missed measured ones by 0.5 eV on average, and was about as often too wide as too narrow.", "r²SCAN+U can choose the wrong magnetic order, or give one to a crystal that really has none.", "With a U, an order of the d orbitals can distort a crystal far more than it really does."], "caution": "Some of these results are doubtful; see the notes after them.", "values": {"gap_slope_with_pressure_meV_per_GPa": 0.2, "gap_slope_with_log_volume_eV": -0.04, "least_direct_gap_slope_with_log_volume_eV": -0.42, "log_moment_slope_with_log_volume": 1.03, "hydrostatic_bulk_modulus_GPa": 191}, "structure": {"cell": {"a": 8.136, "b": 8.109, "c": 5.897, "beta": 133.43}, "sites": [["Zn", "4e", 0, 0.38, 0.25], ["Ni", "4c", 0.25, 0.25, 0], ["Ga", "4a", 0, 0, 0], ["O", "8f", 0.0126, 0.2402, 0.9914], ["O", "8f", 0.2262, 0.0154, 0.9675]], "relaxed_in": "r²SCAN+U (U = 2.4 eV on Ni)", "starting_structure": "a calculated one from the Alexandria database"}, "ground_state": {"method": "r²SCAN+U", "program": "dft", "energy_above_hull_meV_per_atom": 2, "band_gap_eV": 0.41, "magnetic_order": "antiferromagnetic", "kind_of_order_is_decided_in_this_method": false}, "notes_on_the_results": {"notes": ["With 2% less and more volume (steps of 0.02 in ln V), and the shape and atoms relaxed, in the same magnetic order, the pressure changes by +4.00 and −3.64 GPa, which is a bulk modulus of 191 GPa. Each 1% of volume changes a by 0.31%, b by 0.30% and c by 0.34%, and the angles too.", "The r²SCAN+U gap changes by 0 meV when squeezed and by −2 meV when stretched, so dE/d ln V is −0.04 eV and dE/dP is 0.2 meV per GPa. The two sides differ, so that slope is rough.", "The least direct gap changes by +7 meV when squeezed and by −9 meV when stretched, so its dE/d ln V is −0.42 eV and its dE/dP is 2.2 meV per GPa.", "The integral of the spin density's size, which is 0.20 μB per atom, changes by −2.00% when squeezed and by +2.14% when stretched, so d ln m/d ln V is 1.03.", "A slope of under 1 eV in the volume is within the method's error, so even its sign is unsure.", "The remaining notes are on the crystal's structure and ground state.", "The crystal's relaxation began in space group Imma with 14 atoms in the primitive cell, and didn't keep that symmetry.", "The magnetic order is undecided, since the lowest states are too close to rank with confidence.", "The gap depends on the order: in r²SCAN+U and on the same k-points, another state, with a net moment of 1.0 μB per formula unit, has a gap that is 0.14 eV narrower.", "Against the structure on which the magnetic orders were first compared, the lowest one's relaxation strains the crystal by up to 3.0% and shifts atoms by up to 0.07 Å."]}, "run_times": {"this_property": ["r²SCAN+U relaxation in a fixed cell, 7 runs (28 atoms, 150 k-points, spin-polarised): from 61 s (2 steps) to 3.1 min (5 steps) on 16 vCPUs (AMD EPYC), summing to 14 min.", "r²SCAN+U single point, 3 runs (14 atoms, 300 k-points, spin-polarised): 28 to 34 s each on 16 vCPUs (AMD EPYC), summing to 94 s.", "r²SCAN+U single point with band energies, 3 runs (14 atoms, 300 k-points, spin-polarised): from 28 s (bands at 122 k-points) to 37 s (bands at 121 k-points) on 16 vCPUs (AMD EPYC), summing to 97 s.", "Together these used 4.6 vCPU-hours."]}}